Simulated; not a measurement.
{"formula": "BaLa3Ti4O12", "space_group": "P1", "property": "refractive index and optical absorption", "method": {"name": "r²SCAN+U by independent particles, moved to HSE06's gap, without excitons, local fields, phonons or spin–orbit coupling", "program": "dft", "known_error": "We have no test on magnets, and in our tests on 54 other crystals with direct gaps over 1.2 eV, it missed the refractive index measured below the gap by 3% on average."}, "notes": ["Those differ slightly, which adds to the error of any difference between the runs, and can by itself fail a check.", "In a magnet one shift for all transitions is crude, and those within an ion's own shell, which colour many such crystals, are missing. r²SCAN+U misplaces the f levels of La, so the transitions from or to them are unreliable.", "HSE06 can hold up moments and open a false gap in a compound that is really a metal, as many with one d electron or a mixed valence are.", "The onsets share the error of HSE06's gap. In our tests on seven magnetic oxides of Ti or V, HSE06's gap was 0.9 to 2.2 eV wider than the measured one.", "Coordinates of k are in the reciprocal axes of the conventional cell.", "The remaining notes are on the crystal's structure and ground state.", "r²SCAN+U can choose the wrong magnetic order, or give one to a crystal that really has none.", "A U can give moments to a compound with one d electron that really has none, as it does the metal SrVO₃, and VO₂, whose ions really pair.", "With a U, an order of the d orbitals can distort a crystal far more than it really does."], "caution": "The crystal's structure or ground state is in some doubt; see the notes after the results.", "structure": {"cell": {"a": 5.632, "b": 5.664, "c": 7.943, "alpha": 90.22, "beta": 90.21, "gamma": 90.01}, "sites": [["Ba", "1a", 0, 0, 0], ["La", "1a", 0.0511, 0.9886, 0.4999], ["La", "1a", 0.4871, 0.4896, 0.9994], ["La", "1a", 0.5442, 0.4955, 0.4985], ["Ti", "1a", 0.0166, 0.4933, 0.7481], ["Ti", "1a", 0.0167, 0.4937, 0.2511], ["Ti", "1a", 0.5201, 0.997, 0.2507], ["Ti", "1a", 0.5206, 0.9965, 0.7476], ["O", "1a", 0.0408, 0.538, 0.0088], ["O", "1a", 0.2392, 0.2307, 0.7643], ["O", "1a", 0.2453, 0.2374, 0.2334], ["O", "1a", 0.2869, 0.7164, 0.2985], ["O", "1a", 0.304, 0.7232, 0.7077], ["O", "1a", 0.5096, 0.9197, 0.0072], ["O", "1a", 0.5237, 0.0646, 0.4945], ["O", "1a", 0.7183, 0.2849, 0.7826], ["O", "1a", 0.7317, 0.2929, 0.2143], ["O", "1a", 0.8015, 0.7631, 0.2942], ["O", "1a", 0.8051, 0.7696, 0.7083], ["O", "1a", 0.9919, 0.4163, 0.4934]], "relaxed_in": "r²SCAN+U (U = 1.4 eV on Ti)", "starting_structure": "a guess, made by putting other elements into another crystal's structure, and relaxing or resizing it with learned potentials"}, "values": {"refractive_index_at_long_wavelengths": 2.45, "electronic_permittivity": 6.02, "refractive_index_at_589_nm": 1.8, "refractive_index_at_589_nm_by_polarisation": {"at 3° from c": 1.52, "at 44° from a": 1.54, "at 44° from b": 2.32}, "birefringence_at_long_wavelengths": 0.126, "birefringence_at_589_nm": 0.801, "abbe_number": null, "onset_of_direct_absorption_at_1_per_μm_eV": 1.7, "onset_above_band_gap_eV": 0.3, "onset_of_direct_absorption_at_10_per_μm_eV": 1.77, "direct_absorption_at_589_nm_per_μm": 29, "efficiency_of_an_ideal_solar_cell_0.5_μm_thick_by_direct_absorption_percent": 22.8}, "ground_state": {"method": "r²SCAN+U", "program": "dft", "energy_above_hull_meV_per_atom": 6, "magnetic_order": "ferromagnetic", "kind_of_order_is_decided_in_this_method": false}, "notes_on_the_results": {"notes": ["Every transition is moved up by 0.74 eV, which makes the least direct gap 1.67 eV, as in HSE06. The band gap in HSE06 is 1.40 eV, and without phonons nothing is absorbed between the two. The calculated cell is nearly 2 copies of a smaller one, whose bands it folds together, so the least direct gap here may be an indirect gap of that smaller cell.", "The transition across r²SCAN+U's least direct gap, at the zone-boundary point k = (0, 0.5, −0.5) in this cell's folded zone, is weak: its Kane energy 2|p|²/m is 0.06 eV, as a mean over polarisations. No transition at that point up to 3.0 eV higher has a mean Kane energy of 1 eV.", "The polarisations' onsets lie close together: their spread, from where one reaches 1 per μm to where all do, is 0.05 eV.", "Up to 9 eV, the mean ε₂, smoothed by 0.1 eV, has peaks of 7.4 at 1.9 eV and 0.82 at 3.4 eV.", "Light of 589 nm lies above the direct gap, so the index there is the real part of a complex one, which we haven't tested and which can change fast with the wavelength. The mean index doesn't rise from 656 nm to 486, where it is 3.22 and 1.90, so it has no Abbe number.", "The mean indices, the absorption, its onsets and the efficiency are from n and k averaged over the three principal polarisations, whose permittivities are the eigenvalues of the complex tensor. The electronic permittivity is the mean of those eigenvalues in the static limit, and so needn't be the mean index squared. At 589 nm the three polarisations have indices of 1.52, 1.57 and 2.29, and coefficients 4πk/λ of 40, 30 and 16 per μm. The principal polarisations aren't all linear here, so their indices differ from those of linear ones, which give the birefringence. Where the polarisations differ much, a real film or powder can be far from their mean, depending on its grains' size and orientation. Strong transitions at lower photon energies push at least one polarisation's ε₁ near or below zero there. Local fields and those transitions' lifetimes would move and weaken that resonance, so the values at this wavelength are only rough.", "Sunlight (AM1.5G) offers 33.0 mA/cm² above the band gap of 1.40 eV, of which a film 500 nm thick on a mirror, with no reflection at its front, absorbs 22.7 by direct transitions. With only the radiative loss of a perfect absorber with that gap, a film's efficiency would be 22.8%.", "The remaining notes are on the crystal's structure and ground state.", "The crystal's relaxation began in space group Pm with 20 atoms in the primitive cell, and didn't keep that symmetry.", "The magnetic order is undecided, since the lowest states are too close to rank with confidence."]}, "run_times": {"this_property": ["HSE06 single point with band energies (20 atoms, 36 k-points, bands at 10 k-points, spin-polarised): 3.0 min on 16 vCPUs (Intel Xeon).", "PBEsol+U single point (20 atoms, 12 k-points, spin-polarised): 34 s on 4 vCPUs (Intel Xeon).", "PBEsol+U single point (20 atoms, 12 k-points, spin-polarised): 15 s on 16 vCPUs (Intel Xeon).", "PBEsol+U search for the lowest filling of the orbitals (20 atoms, 12 k-points, spin-polarised, light settings): 2.9 min on 4 vCPUs (Intel Xeon).", "HSE06 single point with band energies (20 atoms, 36 k-points, bands at 10 k-points, spin-polarised): 14 min on 16 vCPUs (Intel Xeon).", "r²SCAN+U single point with independent-particle optics, 2 runs (20 atoms, 150 k-points, spin-polarised): 3.3 min (1 k-point for the optics, 87 empty bands) and 1.8 h (118 empty bands, k·p interpolation between the k-points) on 16 vCPUs (Intel Xeon).", "Together these used 34 vCPU-hours."]}}